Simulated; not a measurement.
{"formula": "Cs2LiPdF6", "space_group": "C2/m", "property": "relaxed structure and formation energy", "method": {"name": "r²SCAN", "program": "dft", "known_error": "On oxides and halides in our tests, it missed measured formation enthalpies by 0.07 eV per atom and volumes by 1% on average. Its competing phases and elements may have used any of our builds. Put on one zero, their energies agreed within 0.13 meV per atom in nine of ten, but about one magnetic run in fifty ended in another state."}, "notes": ["A learned potential took the relaxation's first steps, and DFT finished it. No distortion of lower symmetry was looked for, except any that an order of spins or orbitals brings, so the crystal may be unstable against one.", "The hull is built from a list of measured and predicted phases of these elements, in the same method. Most of those were relaxed by a learned potential and then loosely by DFT, which in a few left the potential's cell as it was.", "In our tests the cohesive energies of 22 transition metals missed by 0.4 eV per atom on average, and a compound carries its elements' errors in proportion.", "A label such as F1 counts that element's sites, in the structure's order.", "The formation energy is relative to bcc Cs, bcc Li, fcc Pd (ferromagnetic in r²SCAN, unlike the real metal; the moments lower that metal by about 10 meV per Pd atom) and F₂ molecules.", "r²SCAN can choose the wrong magnetic order, or give one to a crystal that really has none."], "caution": "Some of these results are doubtful; see the notes after them.", "values": {"formation_energy_eV_per_atom": -2.489, "energy_above_hull_meV_per_atom": 47, "cohesive_energy_eV_per_atom": 3.72, "band_gap_eV": 0.87, "gap_is_direct": true, "least_direct_gap_eV": 0.87, "density_g_per_cm3": 4.67, "volume_Å3_per_atom": 17.54, "magnetic_order": "ferromagnetic", "kind_of_order_is_decided_in_this_method": false, "net_moment_μB_per_formula_unit": 1.0, "dimensions_of_bonding": 3, "is_polar": false, "nearest_neighbours_Å": {"Pd–F": 1.93, "Li–F": 2.01, "Cs–F": 3.11}, "neighbours": {"Cs": "12 F at 3.11 to 3.40 Å [CsF₁₂ anticuboctahedron]", "Li": "6 F (4 at 2.01 and 2 at 2.10 Å) [LiF₆ octahedron, angles 83 to 97°]", "Pd": "6 F (2 at 1.93 and 4 at 2.08 Å) [PdF₆ octahedron, angles 81 to 99°]", "F1": "1 Pd at 1.93 Å, 1 Li at 2.10 Å and 4 Cs (2 at 3.16, 1 at 3.32 and 1 at 3.33 Å)", "F2": "1 Li at 2.01 Å, 1 Pd at 2.08 Å and 4 Cs (2 at 3.11, 1 at 3.20 and 1 at 3.40 Å)"}, "shortest_distances_of_other_pairs_Å": {"Li–Pd": 2.6, "Cs–Li": 3.79, "Cs–Pd": 3.85}, "lowest_mixture_of_other_formulas": [{"formula": "Cs2PdF5", "space_group": "P4/mmm", "share_of_atoms": 0.8, "formation_energy_eV_per_atom": -2.377, "structure_is_from": "Alexandria"}, {"formula": "LiF", "space_group": "Fm-3m", "share_of_atoms": 0.2, "formation_energy_eV_per_atom": -3.171, "structure_is_from": "the Materials Project"}], "energy_above_that_mixture_meV_per_atom": 47}, "structure": {"cell": {"a": 10.692, "b": 6.299, "c": 5.209, "beta": 90.61}, "sites": [["Cs", "4i", 0.3373, 0, 0.2335], ["Li", "2a", 0, 0, 0], ["Pd", "2c", 0, 0, 0.5], ["F", "4i", 0.1437, 0, 0.7282], ["F", "8j", 0.0755, 0.2152, 0.2407]], "relaxed_in": "r²SCAN", "before_relaxation": {"source": "a calculated one from the Alexandria database", "space_group": "P-3m1", "cell": {"a": 6.358, "c": 5.312}, "sites": [["Cs", "2d", "1/3", "2/3", 0.2372], ["Li", "1a", 0, 0, 0], ["Pd", "1b", 0, 0, 0.5], ["F", "6i", 0.1447, 0.8553, 0.7472]]}}, "notes_on_the_results": {"notes": ["The lowest orders that were compared lie within 1 meV per magnetic atom of each other, so in this method the crystal would order only below about 10 K, if at all, unless other pairs of spins couple more strongly.", "The crystal's relaxation began in space group P-3m1 with 10 atoms in the primitive cell, and didn't keep that symmetry.", "Through its 6 F, Li shares faces with 2 Pd. Through its 6 F, Pd shares faces with 2 Li. That count leaves out Cs.", "Another structure of this formula, one from the Materials Project in space group I4/mmm, lies 22 meV per atom above the crystal.", "The magnetic order is undecided, since the lowest states are too close to rank with confidence.", "The starting structure's symmetry leaves electrons in a partly filled degenerate level, so strains that split it were tried too, and led to this state.", "The band gap is direct, at the zone-boundary point k = (1, 0, 0). Both edges of the gap belong to the majority spin. The valence bands are as high at Γ, to within 0.01 eV. Here k is in the reciprocal axes of the conventional cell.", "Without a U, the gap in r²SCAN of a compound with moments on an open d shell can be several times too narrow."]}, "run_times": {"relaxation_and_ground_state": ["The learned potential PET-MAD, first guess at the structure, which DFT may not use (10 atoms): 9 s on 4 vCPUs (AMD EPYC).", "r²SCAN single point, 13 runs: from 8 s (10 atoms, 150 k-points, light settings) to 21 s (20 atoms, 32 k-points, spin-polarised, light settings) on 4 vCPUs (Intel Xeon), summing to 2.8 min.", "r²SCAN single point, 6 runs (spin-polarised): from 8 s (20 atoms, 72 k-points, light settings) to 22 s (20 atoms, 108 k-points) on 16 vCPUs (Intel Xeon), summing to 87 s.", "r²SCAN relaxation, 2 runs (10 atoms, spin-polarised): 9 s (252 k-points, 5 steps) and 27 s (216 k-points, 11 steps) on 16 vCPUs (Intel Xeon).", "r²SCAN single point with band energies, 2 runs (10 atoms, 216 k-points, spin-polarised): 16 s (bands at 20 k-points) and 20 s (bands at 208 k-points) on 16 vCPUs (Intel Xeon).", "Together these used 54 vCPU-minutes."]}}